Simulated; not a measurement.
{"formula": "KSb2O4H2Te2", "space_group": "R-3", "property": "orbital make-up of the electronic states", "method": {"name": "r²SCAN, with Löwdin's projections of the states", "program": "our DFT code", "known_error": "In our tests on 61 crystals, our DFT code and VASP agreed within 0.05 eV on a centre and 1 point on a share nine times in ten, but another choice of orbitals often changes a share by 10 to 60% of itself, and typically moves a centre by 0.1 eV, or by 0.3 for an early metal's d and 0.7 for a metal's p."}, "notes": ["Our DFT code projects the states on free atoms' orbitals, made orthogonal by Löwdin's method, and our own script averages over energy, so counts and shares are approximate.", "A shell's centre is the mean energy of the middle 80% of its filled states, over all its element's atoms, and its marks are the means around their 10% and 90% points. Its count includes its share of the bonds, so a formally empty shell has one too.", "Energies are from the valence-band top, and states are counted down to −12 eV, or −17 for K 3p, Sb 5s and Te 5s. A shell may have gaps between its marks, so its centre is a mean and needn't be a level. Weight in a distant band can pull a mark far out, and the centre too.", "The shares of the highest filled and the lowest empty state are means over any states that are degenerate with them. Those within 0.3 eV can differ, since a flatter band nearby can outweigh that state.", "The rest of the states lies in shells that aren't named, such as most elements' outer s, or in no orbital, as between the atoms. Most metals' empty p shells aren't projected on, so their neighbours' counts and shares take in part of that weight.", "These states are calculated without spin–orbit coupling, which would split Sb 5p and Te 5p.", "The remaining notes are on the crystal's structure and ground state.", "With spin–orbit coupling a gap in r²SCAN is usually too narrow, so it needn't be nearer the real one than the gap without."], "caution": "Some of these results are doubtful; see the notes after them.", "structure": {"cell": {"a": 27.631, "c": 5.741}, "sites": [["K", "18f", 0.0369, 0.1424, 0.2225], ["Sb", "18f", 0.0172, 0.8025, 0.2598], ["Sb", "18f", 0.0952, 0.5604, 0.4248], ["O", "18f", 0.0288, 0.0818, 0.6661], ["O", "18f", 0.0493, 0.1846, 0.7575], ["O", "18f", 0.052, 0.8603, 0.0099], ["O", "18f", 0.0517, 0.86, 0.5104], ["H", "18f", 0.0046, 0.9364, 0.432], ["H", "18f", 0.0356, 0.12, 0.6976], ["Te", "18f", 0.0129, 0.6294, 0.3859], ["Te", "18f", 0.0202, 0.4627, 0.013]], "relaxed_in": "r²SCAN", "starting_structure": "a calculated one from the Materials Project"}, "values": {"filled_shells": {"K 3p": {"electrons_per_atom": 6.0, "centre_eV": -14.01, "lower_mark_eV": -14.1, "upper_mark_eV": -13.9}, "Sb 5s": {"electrons_per_atom": 1.5, "centre_eV": -7.82, "lower_mark_eV": -11.2, "upper_mark_eV": -2.0}, "Sb 5p": {"electrons_per_atom": 1.6, "centre_eV": -5.13, "lower_mark_eV": -7.2, "upper_mark_eV": -2.3}, "O 2p": {"electrons_per_atom": 5.0, "centre_eV": -5.11, "lower_mark_eV": -9.2, "upper_mark_eV": -3.1}, "H 1s": {"electrons_per_atom": 0.4, "centre_eV": -9.42, "lower_mark_eV": -10.5, "upper_mark_eV": -6.5}, "Te 5s": {"electrons_per_atom": 1.9, "centre_eV": -10.98, "lower_mark_eV": -12.8, "upper_mark_eV": -7.2}, "Te 5p": {"electrons_per_atom": 4.2, "centre_eV": -2.43, "lower_mark_eV": -5.4, "upper_mark_eV": -0.7}}, "shares_within_0.3_eV_of_the_valence_band_top_percent": {"Te 5p": 86, "Te 5s": 3, "O 2p": 3, "Sb 5p": 3, "Sb 5s": 2, "the rest": 2}, "shares_within_0.3_eV_of_the_conduction_band_bottom_percent": {"Te 5p": 69, "Sb 5p": 13, "Te 5s": 6, "O 2p": 6, "Sb 5s": 1, "the rest": 5}, "shares_of_the_highest_filled_state_percent": {"Te 5p": 85, "Te 5s": 4, "Sb 5p": 4, "O 2p": 4, "Sb 5s": 1, "the rest": 2}, "shares_of_the_lowest_empty_state_percent": {"Te 5p": 71, "Sb 5p": 10, "Te 5s": 7, "O 2p": 5, "Sb 5s": 1, "the rest": 5}}, "ground_state": {"method": "r²SCAN", "program": "our DFT code", "energy_above_hull_meV_per_atom": 0, "magnetic_order": "none"}, "notes_on_the_results": {"notes": ["What a shell has below the lowest energy that is counted, as in the 2s bands of N, O and F, is left out, so its count can be short. That limit may run through a band here, so the marks and centres of H 1s may depend on it.", "The highest energy at which K 3p holds most of the states is −13.92 eV, and the next band begins 0.65 eV above that.", "The remaining notes are on the crystal's structure and ground state.", "The ground state's band edges weren't searched for again with spin–orbit coupling, so its gap with that may be too wide.", "At its size, the gap in r²SCAN is typically 20 to 40% too narrow, by our tests, and can be under half the real one."]}, "run_times": {"this_property": ["Our DFT code, r²SCAN single point with density of states (66 atoms, 6×6×6 k-mesh, 10×10×10 k-mesh for the density of states): 30 min on 16 vCPUs (Intel Xeon)."]}}